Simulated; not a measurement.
{"formula": "CsCl", "space_group": "Pm-3m", "property": "the elastic constants, and the bulk, shear and Young's moduli", "method": {"name": "small strains, starting from the crystal as relaxed in PBE+D3", "program": "our DFT code", "run_in": "PBE+D3", "as_run": ["Our DFT code strained the relaxed crystal, in PBE+D3."], "in_general": "The cell is strained slightly along each independent direction, its atoms are relaxed, and the elastic constants are read from the stresses, in the ground state's own method and magnetic order. The moduli are Hill's means for a dense polycrystal at 0 K. They say how a perfect crystal gives at first, and nothing of when it yields or breaks. Our DFT code, VASP or ABINIT gives the forces and stresses, and our own scripts fit the constants to them. Outside our DFT code they also relax the atoms, and they correct VASP's stress for its cutoff."}, "notes": ["Our DFT code strained the relaxed crystal, in PBE+D3."], "structure": {"cell": {"a": 4.132}, "sites": [["Cs", "1a", 0, 0, 0], ["Cl", "1b", 0.5, 0.5, 0.5]], "relaxed_in": "PBE+D3", "starting_structure": "a measured one from the Crystallography Open Database"}, "values": {"bulk_modulus_in_GPa": 17, "shear_modulus_in_GPa": 10, "Young's_modulus_in_GPa": 25}, "notes_on_the_results": {"notes": ["Elastic constants in GPa (atoms relaxed under strains of about 1%): C₁₁ = 35.4, C₁₂ = 7.7, C₄₄ = 7.7.", "A polycrystal, by Hill's mean: bulk modulus 17.0 GPa, shear modulus 9.8 GPa, Young's modulus 24.6 GPa, Poisson's ratio 0.26."]}, "run_times": {"this_calculation": ["Our DFT code, PBE+D3 relaxation in a fixed cell for the elastic constants, 2 runs (2 atoms, 256 k-points, 1 step): 1 s each on 4 vCPUs (Intel Xeon)."]}}